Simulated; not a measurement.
{"formula": "Ba2Au2SnAs", "space_group": "P-6m2", "property": "Mössbauer parameters", "of": {"nucleus": "197Au"}, "method": {"name": "r²SCAN", "program": "dft", "known_error": "Those of linear gold(I) were 11 to 38% too small, and those of square-planar gold(III) up to 1.9 mm/s off, most of all where the measured one is near zero. These runs use the DFT code's usual PAW data, as the ground state did."}, "notes": ["The hyperfine field rests on the calculated magnetic order, leaves out its orbital and dipolar parts, which can be as large, and isn't given as a value. It has hardly been tested at this nucleus, and may be several times off.", "Spin–orbit coupling is left out, which can move the gradients at and beside Au and Sn. In our tests it moved some heavy elements' by next to nothing, and Bi's in Bi₂Se₃ by over half.", "The gradients are those of the magnetic state, whose order, uneven filling of the orbitals or slight distortion can give a site a gradient or an asymmetry that the structure's symmetry forbids.", "The line was fitted to shifts from −1.47 to +2.45 mm/s, so one outside that range may be further off."], "caution": "Some of these results are doubtful; see the notes after them.", "values": {"sites": {"Au1": {"isomer_shift_mm_per_s": null, "quadrupole_splitting_mm_per_s": 4.39, "Vzz_1e21_V_per_m2": 41.4, "asymmetry": 0, "Vzz_axis": "along c", "contact_hyperfine_field_T": null}, "Au2": {"isomer_shift_mm_per_s": null, "quadrupole_splitting_mm_per_s": 2.99, "Vzz_1e21_V_per_m2": 28.1, "asymmetry": 0, "Vzz_axis": "along c", "contact_hyperfine_field_T": null}}}, "structure": {"cell": {"a": 4.651, "c": 9.561}, "sites": [["Ba", "2g", 0, 0, 0.2355], ["Au", "1c", "1/3", "2/3", 0], ["Au", "1f", "2/3", "1/3", 0.5], ["Sn", "1d", "1/3", "2/3", 0.5], ["As", "1e", "2/3", "1/3", 0]], "relaxed_in": "r²SCAN", "starting_structure": "a calculated one from the Open Quantum Materials Database"}, "ground_state": {"method": "r²SCAN", "program": "dft", "energy_above_hull_meV_per_atom": 23, "magnetic_order": "ferromagnetic", "kind_of_order_is_decided_in_this_method": false}, "notes_on_the_results": {"notes": ["The parameters are for atoms at rest. Velocities are for the γ ray of 77.3 keV. The splitting has the sign of eQVzz, for the ground level's tabulated quadrupole moment Q of +547 mb (Stone, IAEA, INDC(NDS)-0833, 2021). A site's number counts its element's sites in the structure's order.", "At Au1 the isomer shift comes out as +3.09 mm/s.", "At Au1 the calculation gives a contact hyperfine field of −0.7 T, counted as positive along the crystal's net spin moment.", "At Au2 the isomer shift comes out as +4.31 mm/s.", "At Au2, a coarser mesh of k-points changes the quadrupole splitting by 0.16 mm/s.", "At Au2 the calculation gives a contact hyperfine field of −5.6 T, counted as positive along the crystal's net spin moment.", "By Löwdin's projections in the DFT code, Au1's d orbitals hold 9.67 electrons, and dxy + dx²−y² − (dxz + dyz)/2 − dz² is −0.04, with z along the axis of Vzz; Au2's d orbitals hold 9.65 electrons, and dxy + dx²−y² − (dxz + dyz)/2 − dz² is −0.07, with z along the axis of Vzz. These counts move charge from anions to cations, so they compare only between sites with like neighbours, and to about 0.03 electron. A positive imbalance makes Vzz more positive, but uneven p orbitals, which aren't counted, often outweigh it.", "The isomer shift is against a source in Pt, from the density at the nucleus by a straight line that is fitted to the measured shifts of 12 sites. It misses those by nearly a fifth of their range, so the shift isn't given as a value.", "The remaining notes are on the crystal's structure and ground state.", "The magnetic order is undecided, since no order with opposed spins was tried. DFT often gives a metal weak moments that the real one lacks, so this one's may not be real."]}, "run_times": {"this_property": ["r²SCAN single point with electric field gradients, 3 runs (6 atoms, 2,700 k-points, spin-polarised): 2.8 to 6.8 min each on 4 vCPUs (Intel Xeon), summing to 16 min.", "r²SCAN search for the lowest filling of the orbitals with electric field gradients (6 atoms, 2,700 k-points, spin-polarised): 4.0 min on 4 vCPUs (Intel Xeon).", "r²SCAN single point with electric field gradients on a coarser k-mesh as a check, 3 runs (6 atoms, 1,372 k-points, spin-polarised): 1.8 to 3.1 min each on 4 vCPUs (Intel Xeon), summing to 6.8 min.", "r²SCAN search for the lowest filling of the orbitals with electric field gradients on a coarser k-mesh as a check (6 atoms, 1,372 k-points, spin-polarised): 1.9 min on 4 vCPUs (Intel Xeon).", "r²SCAN single point (6 atoms, 726 k-points, spin-polarised): 1.7 min on 4 vCPUs (AMD EPYC).", "Together these used 2.0 vCPU-hours."]}}